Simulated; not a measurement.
{"formula": "K2CaZnBi2", "space_group": "Ibam", "property": "Bader charges", "method": {"name": "r²SCAN+rVV10, with Bader's analysis of the density", "program": "our DFT code", "known_error": "In our tests on over 100 crystals, our DFT code's and VASP's mean charges of an element differed by 0.01 e in the median, and by about 0.3 e at most, in perchlorates, where our DFT code's match a calculation with all the electrons."}, "notes": ["A Bader charge is not an oxidation state: in a salt it's usually smaller, and in an alloy it also counts how the atoms share the space.", "Our own script averages the atoms' charges, and gives any maximum of the density on a bond between two like atoms of a non-metal or metalloid to those atoms.", "The values leave out spin–orbit coupling.", "The remaining notes are on the crystal's structure and ground state.", "The ground state's two gaps alone don't show whether spin–orbit coupling has inverted the bands.", "Without spin–orbit coupling, the gap in r²SCAN+rVV10 of a compound of Pb, Bi or Po can be far wider than the real one, as it is in PbTe and Bi₂Te₃.", "With spin–orbit coupling a gap in r²SCAN+rVV10 is usually too narrow, unless the bands are inverted, so it needn't be nearer the real one than the gap without."], "structure": {"cell": {"a": 7.079, "b": 16.234, "c": 7.259}, "sites": [["K", "8j", 0.2369, 0.3249, 0], ["Ca", "4a", 0, 0, 0.25], ["Zn", "4b", 0.5, 0, 0.25], ["Bi", "8j", 0.221, 0.6007, 0]], "relaxed_in": "r²SCAN+rVV10", "starting_structure": "a calculated one from the Alexandria database"}, "values": {"mean_charges_e": {"K": 0.75, "Ca": 1.32, "Zn": 0.19, "Bi": -1.5}, "mean_basin_volumes_Å3": {"K": 25.4, "Ca": 16.5, "Zn": 21.1, "Bi": 60.1}}, "ground_state": {"method": "r²SCAN+rVV10", "program": "our DFT code", "energy_above_hull_meV_per_atom": 29, "magnetic_order": "none"}, "run_times": {"this_property": ["Our DFT code, r²SCAN+rVV10 single point with Bader charges (12 atoms, 120 k-points): 59 s on 4 vCPUs (Intel Xeon)."]}}